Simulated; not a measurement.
{"formula": "BaCu2Se2", "space_group": "Pnma", "property": "point defect", "of": {"defect": "Ni on Cu's site", "site": ["Cu", "4c", 0.0783, 0.25, 0.4572]}, "method": {"name": "DD-RSH-CAM supercell at one k-point, with the atoms held where r²SCAN left them after a search in PBEsol, and corrected for its size", "program": "VASP 6.6.1, with our DFT code for the band gap and the permittivities, and pydefect 0.10.1 for the correction", "known_error": "Only four levels of V to Ni in semiconductors were checked, which were 0.5 eV from measured ones on average and up to 1.2."}, "notes": ["Where Ni has a partly filled d or f shell, its levels are less sure, since its structures and spins come from semilocal functionals, and a hybrid too can misplace such a shell.", "Only the nearest neighbours are listed, so longer bonds may be left out.", "The remaining notes are on the crystal's structure and ground state.", "r²SCAN puts Cu's and Ag's filled d levels too high, so such a compound's gap is typically 0.6 to 1.1 eV too narrow, and can close."], "values": {"host_band_gap_eV": 2.1, "stable_charges": [1, 0], "transition_levels": [{"charges": "+1/0", "above_valence_band_eV": 0.89, "below_conduction_band_eV": 1.21}]}, "structure": {"cell": {"a": 9.576, "b": 4.198, "c": 10.783}, "sites": [["Ba", "4c", 0.2414, 0.25, 0.1772], ["Cu", "4c", 0.0555, 0.25, 0.8885], ["Cu", "4c", 0.0783, 0.25, 0.4572], ["Se", "4c", 0.341, 0.25, 0.4608], ["Se", "4c", 0.4788, 0.25, 0.8309]], "relaxed_in": "r²SCAN", "starting_structure": "a measured one from the Crystallography Open Database"}, "ground_state": {"method": "r²SCAN", "program": "our DFT code", "energy_above_hull_meV_per_atom": 1, "magnetic_order": "none"}, "notes_on_the_results": {"notes": ["Charges from +3 to −1 were calculated, in a supercell of 60 atoms whose images lie 9.6 Å apart. There, at one mean-value k-point, away from Γ, VASP relaxed 24 defect structures with PBEsol, and then, with r²SCAN, the best at each charge that the defect held. A relaxation stops, often at its first step in the second functional, once it is predicted to gain under 4 meV more in the first or 8 meV in the second, and that gain is counted. One that runs out of steps may have up to 50 meV left. The size correction (after Kumagai and Oba) uses a static permittivity of 15.8 to 17.5 by axis. Of two sites it is on the one that is lowest at a charge of +1, by 0.10 eV in PBEsol. Its other charges were started only there, and on another site its levels may differ.", "VASP then ran DD-RSH-CAM on three of the defect's structures and on the perfect cell, with the atoms held. Those are the states that were stable in r²SCAN or might become so, with any other spin that lay lowest in PBEsol but that neither of the two could hold, and the hybrid hasn't tested any other charge. The valence-band top is the perfect cell's highest level, moved by r²SCAN's step from its k-point to the true top, and the gap of 2.1 eV is DD-RSH-CAM's by our DFT code. DD-RSH-CAM's share of exact exchange falls from 100% at short range to 11% at long range, which is the inverse of the crystal's electronic permittivity, and is half way between at 0.4 Å. In our tests DD-RSH-CAM gives Cu₂O its measured gap, but makes those of CuCl, CuBr and CuI 0.5 to 0.8 eV too wide.", "As the Fermi level rises through the gap, the defect's charge goes from +1 to 0. (+1/0) lies 0.89 eV above the valence-band top and 1.21 eV below the conduction-band bottom. No negative state was found to be stable in the gap.", "Counting from the valence-band top, the study from r²SCAN's energies, in HSE06's gap of 1.7 eV, has (+1/0) at 0.50 eV; (0/−1) at 1.14 eV. That puts (+1/0) 1.19 eV and (0/−1) 0.55 eV below HSE06's conduction-band bottom.", "At a charge of +1, with two unpaired electrons and 93% of the atoms' spin on one Ni, it has 4 Se at 2.44 to 2.49 Å and 2 Cu at 2.73 to 2.76 Å, where Cu had 4 Se at 2.48 to 2.56 Å and 2 Cu at 2.74 Å. At a charge of 0, with one unpaired electron and 98% of the atoms' spin on one Ni, it has 4 Se at 2.43 to 2.58 Å and 2 Cu at 2.68 Å, where Cu had 4 Se at 2.48 to 2.56 Å and 2 Cu at 2.74 Å.", "The remaining notes are on the crystal's structure and ground state.", "An estimate puts this formula's other structure higher. It rests on a stored DFT result in our DFT code's r²SCAN+D3, shifted by a fit to the scale of our DFT code's r²SCAN. Only the shift depends on a structure that a learned potential relaxed."]}, "run_times": {"this_property": ["Our DFT code, r²SCAN DFPT permittivity and Born charges with their ground state (20 atoms, 60 k-points, 220-point k-mesh for the density and further k-points of its own for the field's response): 8.2 min on 16 vCPUs (AMD EPYC).", "Our DFT code, RPA@r²SCAN dielectric matrix at one q-point with its ground state (20 atoms, 2 k-points, 1,808 empty bands, 150 eV screening cutoff): 67 s on 16 vCPUs (AMD EPYC).", "Our DFT code, DD-RSH-CAM single point (20 atoms, 63 k-points): 4.5 min on 32 vCPUs (AMD EPYC).", "Our DFT code, r²SCAN single point (20 atoms, 24 k-points): 17 s on 4 vCPUs (AMD EPYC).", "Our DFT code, HSE06 single point (20 atoms, 63 k-points): 2.5 min on 32 vCPUs (AMD EPYC).", "Our DFT code, r²SCAN single point with band energies (20 atoms, 63 k-points, bands at 4 k-points): 33 s on 4 vCPUs (AMD EPYC).", "Our DFT code, r²SCAN DFPT Γ-point phonons, permittivity and Born charges with their ground state (20 atoms, 60 k-points, 220-point k-mesh for the density and further k-points of its own for the field's response): 11 min on 16 vCPUs (AMD EPYC).", "pydefect, finite-size charge corrections, 26 runs: 2 to 4 s each on 4 vCPUs, summing to 70 s.", "Its runs, timed or not, include those on the perfect crystal, and the semilocal search for the defect's structures."]}}